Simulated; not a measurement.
{"formula": "Sn2Si2O7", "space_group": "P-1", "property": "orbital make-up of the electronic states", "method": {"name": "r²SCAN, with Löwdin's projections of the states", "program": "our DFT code", "known_error": "In our tests on 61 crystals, our DFT code and VASP agreed within 0.05 eV on a centre and 1 point on a share nine times in ten, but another choice of orbitals often changes a share by 10 to 60% of itself, and typically moves a centre by 0.1 eV, or by 0.3 for an early metal's d and 0.7 for a metal's p."}, "notes": ["Our DFT code projects the states on free atoms' orbitals, made orthogonal by Löwdin's method, and our own script averages over energy, so counts and shares are approximate.", "A shell's centre is the mean energy of the middle 80% of its filled states, over all its element's atoms, and its marks are the means around their 10% and 90% points. Its count includes its share of the bonds, so a formally empty shell has one too.", "What a shell has below the lowest energy that is counted, as in the 2s bands of N, O and F, is left out, so its count can be short.", "Energies are from the valence-band top, and states are counted down to −12 eV, or −17 for Sn 5s. A shell may have gaps between its marks, so its centre is a mean and needn't be a level. Weight in a distant band can pull a mark far out, and the centre too.", "The shares of the highest filled and the lowest empty state are means over any states that are degenerate with them. Those within 0.3 eV can differ, since a flatter band nearby can outweigh that state.", "The rest of the states lies in shells that aren't named, such as most elements' outer s, or in no orbital, as between the atoms.", "These states are calculated without spin–orbit coupling, which would split Sn 5p.", "The remaining notes are on the crystal's structure and ground state.", "The gap in r²SCAN is typically 20 to 30% too narrow, by our tests."], "structure": {"cell": {"a": 6.619, "b": 6.682, "c": 12.804, "alpha": 80.32, "beta": 84.9, "gamma": 82.83}, "sites": [["Sn", "2i", 0.0655, 0.2563, 0.3812], ["Sn", "2i", 0.1563, 0.7422, 0.8592], ["Sn", "2i", 0.3476, 0.5802, 0.15], ["Sn", "2i", 0.4232, 0.8098, 0.36], ["Si", "2i", 0.0593, 0.2151, 0.7022], ["Si", "2i", 0.149, 0.2241, 0.9258], ["Si", "2i", 0.3551, 0.1056, 0.1278], ["Si", "2i", 0.4324, 0.7115, 0.6291], ["O", "2i", 0.0587, 0.5717, 0.2701], ["O", "2i", 0.0718, 0.7474, 0.0114], ["O", "2i", 0.1022, 0.8982, 0.3507], ["O", "2i", 0.1179, 0.0888, 0.8287], ["O", "2i", 0.1473, 0.2275, 0.1794], ["O", "2i", 0.2176, 0.7624, 0.7006], ["O", "2i", 0.2368, 0.4365, 0.8789], ["O", "2i", 0.2718, 0.2228, 0.6328], ["O", "2i", 0.3062, 0.0871, 0.0069], ["O", "2i", 0.3618, 0.714, 0.5128], ["O", "2i", 0.4092, 0.8783, 0.1954], ["O", "2i", 0.4129, 0.1204, 0.3633], ["O", "2i", 0.4554, 0.7641, 0.8727], ["O", "2i", 0.4519, 0.5116, 0.3207]], "relaxed_in": "r²SCAN", "starting_structure": "a calculated one from the Materials Project"}, "values": {"filled_shells": {"Sn 5s": {"electrons_per_atom": 1.2, "centre_eV": -4.84, "lower_mark_eV": -9.2, "upper_mark_eV": -0.1}, "Sn 5p": {"electrons_per_atom": 0.9, "centre_eV": -5.02, "lower_mark_eV": -7.5, "upper_mark_eV": -1.5}, "Si 3p": {"electrons_per_atom": 0.9, "centre_eV": -5.77, "lower_mark_eV": -8.1, "upper_mark_eV": -3.3}, "O 2p": {"electrons_per_atom": 5.1, "centre_eV": -4.16, "lower_mark_eV": -7.7, "upper_mark_eV": -2.0}}, "shares_within_0.3_eV_of_the_valence_band_top_percent": {"O 2p": 44, "Sn 5s": 42, "Sn 5p": 9, "Si 3p": 1, "the rest": 4}, "shares_within_0.3_eV_of_the_conduction_band_bottom_percent": {"Sn 5s": 38, "O 2p": 19, "Sn 5p": 15, "Si 3p": 3, "the rest": 24}, "shares_of_the_highest_filled_state_percent": {"O 2p": 44, "Sn 5s": 42, "Sn 5p": 9, "Si 3p": 1, "the rest": 3}, "shares_of_the_lowest_empty_state_percent": {"Sn 5s": 39, "O 2p": 18, "Sn 5p": 13, "Si 3p": 3, "the rest": 26}}, "ground_state": {"method": "r²SCAN", "program": "our DFT code", "energy_above_hull_meV_per_atom": 88, "magnetic_order": "none"}, "run_times": {"this_property": ["Our DFT code, r²SCAN single point with density of states (44 atoms, 48 k-points, 405-point k-mesh for the density of states): 4.0 min on 16 vCPUs (AMD EPYC)."]}}